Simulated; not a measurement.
{"formula": "Sr2PtZn4Ga3", "space_group": "P-4m2", "property": "Bader charges", "method": {"name": "r²SCAN, with Bader's analysis of the density", "program": "our DFT code", "known_error": "In our tests on over 100 crystals, our DFT code's and VASP's mean charges of an element differed by 0.01 e in the median, and by about 0.3 e at most, in perchlorates, where our DFT code's match a calculation with all the electrons."}, "notes": ["Sites are numbered by element in the order of the structure's list, and are given only where an element's atoms differ by 0.05 e or more.", "A Bader charge is not an oxidation state: in a salt it's usually smaller, and in an alloy it also counts how the atoms share the space.", "Our own script averages the atoms' charges, and gives any maximum of the density on a bond between two like atoms of a non-metal or metalloid to those atoms.", "Electrons between the atoms, as in an electride, count as an atom's unless the density has a maximum there.", "The values leave out spin–orbit coupling."], "structure": {"cell": {"a": 4.345, "c": 10.57}, "sites": [["Sr", "2g", 0, 0.5, 0.2469], ["Pt", "1a", 0, 0, 0], ["Zn", "1c", 0.5, 0.5, 0.5], ["Zn", "1d", 0, 0, 0.5], ["Zn", "2g", 0, 0.5, 0.8725], ["Ga", "1b", 0.5, 0.5, 0], ["Ga", "2g", 0, 0.5, 0.631]], "relaxed_in": "r²SCAN", "starting_structure": "a calculated one from the Alexandria database"}, "values": {"mean_charges_e": {"Sr": 1.39, "Pt": -1.12, "Zn": -0.12, "Ga": -0.39}, "charges_of_unlike_sites_e": {"Zn1": -0.17, "Zn2": -0.18, "Zn3": -0.07, "Ga1": -0.1, "Ga2": -0.53}, "mean_basin_volumes_Å3": {"Sr": 18.8, "Pt": 25.9, "Zn": 17.9, "Ga": 21.5}}, "ground_state": {"method": "r²SCAN", "program": "our DFT code", "energy_above_hull_meV_per_atom": 65, "magnetic_order": "none"}, "run_times": {"this_property": ["Our DFT code, r²SCAN single point with Bader charges (10 atoms, 432 k-points): 38 s on 4 vCPUs (AMD EPYC)."]}}